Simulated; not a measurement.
{"formula": "SrSnS2", "space_group": "P4/mmm", "property": "a calculation that gave no result", "of": {"calculation": "an absorption spectrum with spin–orbit coupling", "settings": {"gap": "HSE06", "wavelength": 589, "thickness": 500}}, "method": {"name": "an absorption spectrum with spin–orbit coupling, for the crystal as relaxed in r²SCAN+rVV10", "program": "dft"}, "notes": ["The remaining notes are on the crystal's structure and ground state.", "The ground state's two gaps alone don't show whether spin–orbit coupling has inverted the bands."], "caution": "The crystal's structure or ground state is in some doubt; see the notes after the results.", "structure": {"cell": {"a": 4.177, "c": 5.902}, "sites": [["Sr", "1a", 0, 0, 0], ["Sn", "1d", 0.5, 0.5, 0.5], ["S", "1b", 0, 0, 0.5], ["S", "1c", 0.5, 0.5, 0]], "relaxed_in": "r²SCAN+rVV10", "starting_structure": "a calculated one from the Open Quantum Materials Database"}, "ground_state": {"method": "r²SCAN+rVV10", "program": "dft", "energy_above_hull_meV_per_atom": 51, "magnetic_order": "none"}, "notes_on_the_results": {"notes": ["With spin–orbit coupling r²SCAN's bands have no gap, against 0.09 eV without it, and a metal's spectrum with the coupling hasn't been set up here.", "The remaining notes are on the crystal's structure and ground state.", "The crystal lies 51 meV per atom above another structure of this formula, one built by analogy with a form of BaSnS₂, in space group P2_1/c.", "In r²SCAN+rVV10, a gap as narrow as this crystal's is often half the real one, or less."]}, "run_times": {"this_calculation": ["r²SCAN single point, 2 runs (4 atoms): 4 s (96 k-points) and 5 s (392 k-points) on 4 vCPUs (AMD EPYC).", "r²SCAN single point with band energies, 3 runs (4 atoms, 216 k-points): from 5 s (bands at 12 k-points) to 7 s (bands at 140 k-points) on 4 vCPUs (AMD EPYC), summing to 17 s.", "r²SCAN+SOC single point with band energies (4 atoms, 150 k-points, with a search for the band edges over many further k-points): 7 s on 16 vCPUs (AMD EPYC).", "Together these used 3.6 vCPU-minutes."]}}